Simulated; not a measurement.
{"formula": "Ca2ZrTiSi2O10", "space_group": "P-1", "property": "point defect", "of": {"defect": "Nb on Zr's site"}, "method": {"name": "HSE06 supercell at one k-point, with the atoms held where r²SCAN left them after a search in PBEsol, and corrected for its size", "program": "VASP 6.6.1, with our DFT code for the band gap and the permittivities, and pydefect 0.10.1 for the correction"}, "notes": ["Charges from +1 to −1 were calculated, in a supercell of 80 atoms whose images lie 10.2 Å apart. There, at one mean-value k-point, away from Γ, VASP relaxed ten defect structures with PBEsol, and then, with r²SCAN, the best at each charge that the defect held. A relaxation stops, often at its first step in the second functional, once it is predicted to gain under 4 meV more in the first or 8 meV in the second, and that gain is counted. One that runs out of steps may have up to 50 meV left. The size correction (after Kumagai and Oba) uses a static permittivity of 12 to 28 by axis.", "The remaining notes are on the crystal's structure and ground state.", "In a wide-gap oxide of Ti, V, Nb, Ta, Mo or W, the gap in r²SCAN is typically 0 to 15% below the measured edge of absorption, by our tests."], "caution": "Some of these results are doubtful; see the notes after them.", "values": {"stable_charges": null, "transition_levels": null}, "structure": {"cell": {"a": 5.415, "b": 5.583, "c": 7.252, "alpha": 104.26, "beta": 102.65, "gamma": 106.41}, "sites": [["Ca", "2i", 0.3373, 0.6684, 0.7041], ["Zr", "1a", 0, 0, 0], ["Ti", "1b", 0, 0, 0.5], ["Si", "2i", 0.323, 0.6858, 0.2556], ["O", "2i", 0.0876, 0.9294, 0.7379], ["O", "2i", 0.0943, 0.6815, 0.3733], ["O", "2i", 0.2724, 0.3915, 0.1113], ["O", "2i", 0.323, 0.8888, 0.1289], ["O", "2i", 0.3894, 0.2396, 0.5691]], "relaxed_in": "r²SCAN", "starting_structure": "a calculated one from the Materials Project"}, "ground_state": {"method": "r²SCAN", "program": "our DFT code", "energy_above_hull_meV_per_atom": 10, "magnetic_order": "none"}, "notes_on_the_results": {"notes": ["VASP then ran HSE06 on three of the defect's structures and on the perfect cell, with the atoms held. Those are the states that were stable in r²SCAN or might become so, with any other spin that lay lowest in PBEsol but that neither of the two could hold, and the hybrid hasn't tested any other charge. The valence-band top is the perfect cell's highest level, moved by r²SCAN's step from its k-point to the true top, and the gap of 5.0 eV is HSE06's by our DFT code.", "Its levels in HSE06 aren't settled, since not every run finished soundly.", "Counting from the valence-band top, the study from r²SCAN's energies, in the same gap, has (+1/0) at 4.12 eV; (0/−1) at 4.86 eV. Not all of that study's levels are settled.", "These further numbers aren't settled. By HSE06's own states, at +1 and 0, (+1/0) lies 0.98 eV below the conduction-band bottom."], "on_the_method": {"known_error": "Twenty donors' levels were 0.13 eV from measured ones on average, but the eight deeper than 0.1 eV were 0.3 off and the worst 1.2."}}, "run_times": {"this_property": ["Our DFT code, r²SCAN single point (16 atoms, 60 k-points): 15 s on 4 vCPUs (Intel Xeon).", "Our DFT code, HSE06 single point with band energies (16 atoms, 36 k-points, bands at 2 k-points): 55 s on 16 vCPUs (AMD EPYC).", "Our DFT code, r²SCAN single point with band energies (16 atoms, 120 k-points, bands at 4 k-points): 9 s on 16 vCPUs (AMD EPYC).", "Our DFT code, r²SCAN DFPT Γ-point phonons, permittivity and Born charges with their ground state (16 atoms, 60 k-points, further k-points of its own for the field's response): 39 s on 16 vCPUs (AMD EPYC).", "pydefect, finite-size charge corrections, 11 runs: 2 to 3 s each on 4 vCPUs, summing to 26 s.", "Its runs, timed or not, include those on the perfect crystal, and the semilocal search for the defect's structures."]}}